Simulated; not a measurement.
{"formula": "Na2CaNpF8", "space_group": "I-4m2", "property": "orbital make-up of the electronic states", "method": {"name": "r²SCAN+U (U = 1 eV on Np), with Löwdin's projections of the states", "program": "dft", "known_error": "We haven't tested it with a U on an f shell, and without a U another choice of orbitals often changes a share by 10 to 60% of itself, and typically moves a centre by 0.1 eV, or by 0.3 for an early metal's d and 0.7 for a metal's p."}, "notes": ["The DFT code projects the states on free atoms' orbitals, made orthogonal by Löwdin's method, and our own script averages over energy, so counts and shares are approximate.", "A shell's centre is the mean energy of the middle 80% of its filled states, over all its element's atoms, and its marks are the means around their 10% and 90% points. Its count includes its share of the bonds, so a formally empty shell has one too.", "What a shell has below the lowest energy that is counted, as in the 2s bands of N, O and F, is left out, so its count can be short.", "Energies are from the valence-band top, and states are counted down to −12 eV. A shell may have gaps between its marks, so its centre is a mean and needn't be a level. Weight in a distant band can pull a mark far out, and the centre too.", "The U lowers the filled states of the shell that it acts on and raises the empty ones, so these figures depend on its size.", "In reality the 5f states of Np are much changed by spin–orbit coupling and by correlation, which are left out, so their figures are only a rough guide.", "The shares of the highest filled and the lowest empty state are means over any states that are degenerate with them. Those within 0.3 eV can differ, since a flatter band nearby can outweigh that state.", "The rest of the states lies in shells that aren't named, such as most elements' outer s, or in no orbital, as between the atoms. Most metals' empty p shells aren't projected on, so their neighbours' counts and shares take in part of that weight.", "The empty d shell of Ca is projected on for the shares, and not for the counts.", "The d shells of Ca and Np are wide enough to take in part of the neighbours' states, so their weight in the filled states can be too high.", "The remaining notes are on the crystal's structure and ground state.", "The ground state's moments on neptunium are the spins alone, without the orbital moments that spin–orbit coupling brings. The real moments on neptunium, and their order, may be quite different, or they may vanish.", "With spin–orbit coupling a gap in r²SCAN+U is usually too narrow, so it needn't be nearer the real one than the gap without.", "r²SCAN+U can choose the wrong magnetic order, or give one to a crystal that really has none."], "caution": "The crystal's structure or ground state is in some doubt; see the notes after the results.", "structure": {"cell": {"a": 5.455, "c": 10.857}, "sites": [["Na", "2a", 0, 0, 0], ["Na", "2c", 0, 0.5, 0.25], ["Ca", "2b", 0, 0, 0.5], ["Np", "2d", 0, 0.5, 0.75], ["F", "16j", 0.2355, 0.2564, 0.628]], "relaxed_in": "r²SCAN+U (U = 1 eV on Np)", "starting_structure": "a calculated one from the Alexandria database"}, "values": {"filled_shells": {"Np 6d": {"electrons_per_atom": 1.1, "centre_eV": -4.38, "lower_mark_eV": -4.7, "upper_mark_eV": -3.8}, "Np 5f": {"electrons_per_atom": 3.6, "centre_eV": -0.64, "lower_mark_eV": -3.7, "upper_mark_eV": 0.0}, "F 2p": {"electrons_per_atom": 5.6, "centre_eV": -3.29, "lower_mark_eV": -4.5, "upper_mark_eV": -2.3}}, "shares_within_0.3_eV_of_the_valence_band_top_percent": {"Np 5f": 89, "F 2p": 10, "the rest": 1}, "shares_within_0.3_eV_of_the_conduction_band_bottom_percent": {"Np 5f": 94, "F 2p": 5, "the rest": 1}, "shares_of_the_highest_filled_state_percent": {"Np 5f": 87, "F 2p": 12, "the rest": 1}, "shares_of_the_lowest_empty_state_percent": {"Np 5f": 94, "F 2p": 5, "the rest": 1}, "other_spins_edge_below_the_valence_band_top_eV": 1.95, "other_spins_edge_above_the_conduction_band_bottom_eV": 0.99, "top_and_bottom_have_opposite_spins": false}, "ground_state": {"method": "r²SCAN+U", "program": "dft", "energy_above_hull_meV_per_atom": 0, "magnetic_order": "ferromagnetic", "kind_of_order_is_decided_in_this_method": false}, "notes_on_the_results": {"notes": ["The remaining notes are on the crystal's structure and ground state.", "The magnetic order is undecided, since the lowest states are too close to rank with confidence.", "The electrons with a U may settle in several states, and this is the lowest that a search found in this cell."]}, "run_times": {"this_property": ["r²SCAN+U single point with density of states, 2 runs (12 atoms, 5×5×5 k-mesh, 12×12×12 k-mesh for the density of states, spin-polarised): 21 to 23 s each on 16 vCPUs (AMD EPYC).", "Of these, the runs added for the analysis of the shells (methods run: r²SCAN+U) used 6.1 vCPU-minutes.", "Of these, the runs added for the analysis of the band edges (methods run: r²SCAN+U) used 5.6 vCPU-minutes.", "A calculation may also rest on runs that weren't added for it."]}}